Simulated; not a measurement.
{"step": "Al(CH3CH(CH2)CH3)(acac)* → Al(CH3CH(CH2)CH3)* + acac*", "abbreviations": {"CH3CH(CH2)CH3": "isobutyl, C4H9", "acac": "acetylacetonate, C5H7O2"}, "face": "η₂-CuAl(001)", "about": "Part of a network of reactions for the thermal atomic layer deposition of CuAl on itself. The slab was cut from the crystal at rev-vdW-DF2's lattice (a = 12.064, b = 4.085, c = 6.914 Å), and is 11.3 Å thick, with its lowest 70% of atoms held and Al and Cu outermost. That cell is monoclinic, with β = 124.9°. In rev-vdW-DF2 it had the lowest surface energy of 43 endings of 6 low-index faces that aren't polar, each in its smallest cell, at chemical potentials midway between those of the film's equilibria with its two neighbouring solids. In rev-vdW-DF2's tests of this slab with Cl, CO and an adatom, a finer k-mesh than the energies' moved an energy of adsorption by up to 0.02 eV (1.6%), a wider cell (where the site was the same) by 0.01 eV (1.1%), and more held layers by 0.05 eV (3.6%), where the percentages are of those energies' mean size. The film is taken to be this form of the crystal, though it may grow in another, or be amorphous.", "method": "Plane-wave PAW DFT in our DFT code. rev-vdW-DF2 made the structures and vibrations, from starts that learned potentials proposed, and r²SCAN+rVV10, optB88-vdW and RPBE are single points on those structures. optB88-vdW is close kin to rev-vdW-DF2, so their agreement shows little, and RPBE has no dispersion, so it binds large fragments too weakly. A star marks what is adsorbed. Each fragment is alone in its cell on a clean face, where a film that grows is crowded and rough. Energies are electronic, with no zero-point energy unless they say so. The slab is Al72Cu66, with its lowest 96 atoms held, in a cell of 1.48 nm² by 30 Å, with a dipole correction. Its k-mesh is 2×2 shifted for structures and 3×3 shifted for energies, which are extrapolated from a Gaussian smearing of 0.2 eV. Each energy had a search for lower electronic states. rev-vdW-DF2's also tested for a magnet, and the other methods have spin only where it found one. Wavenumbers are with the slab held still, so by the reduced mass the stretch of a bond to one of its atoms is too low, by up to about half where that atom is much the lighter. Reactants and products are each at their lowest found, and apart, from runs that aren't among those timed here. Atoms count as bonded within 1.22 times the sum of their covalent radii plus 0.1 Å, and hollows of different stacking aren't told apart.", "search": "The learned potential PET-MAD began 32 scans, and refined the lowest, which it also tried at 24 other places. Another learned potential climbed from 32 copies of the lowest tops. DFT tried 4 of the lowest paths, and a lower one may exist. Moves between sites and conformers are taken to be faster than the step. One calculator jumped between all these structures, which is the likely cause of any warning on its trajectory's energy.", "known_errors": ["Against 15 barriers of small molecules on Ru, Rh, Ir and NiAl, derived from measurements (three are those of functionals that match molecular beams, one of them RPBE), the mean absolute error was 0.41 eV (46% of the mean size) in rev-vdW-DF2, 0.50 (55%) in r²SCAN+rVV10, 0.35 (39%) in optB88-vdW and 0.16 (18%) in RPBE. On average rev-vdW-DF2 put the 7 from the gas 0.56 eV (77%) too low, the 5 splittings on the surface 0.29 eV (31%) too low and the 3 recombinations 0.28 eV (22%) too high. In rev-vdW-DF2, 29 differences between them of over 0.2 eV (0.87 on average) were 58% off, and 86% had the right sign. So rev-vdW-DF2 missed our pass mark (0.2 eV and 25%, with differences under 50% off and 85% right in sign). RPBE met it. Trends between faces are barely tested. No measured case had a halogen, a precursor or a large ligand, or was on Mo or a silicide.", "In all 26 whole reactions that were checked against tabulated enthalpies (of metal halides, carbonyls and RuO₄), all four methods put the way from the gaseous precursor to the film too far uphill, by a mean 1.6 to 1.9 eV a molecule (47% to 57% of the mean size). Their spread doesn't show this error, and how it's shared among the steps is unknown.", "A random 162 steps were searched again on PET-MAD alone, about three times as hard and from another seed. In rev-vdW-DF2 its top was over 0.1 eV lower (about 14% of a typical barrier) in 24, and that much higher in 11. Only 10 of the lower ones were converged saddles that lead to the products, and those were at most 0.5 eV lower.", "As a test of the program alone, VASP made r²SCAN+rVV10 single points on the same structures for 1099 steps of smaller fragments without spin. Its barriers differed from our DFT code's by a mean 0.004 eV (0.6% of their mean size), and by at most 0.03."], "outcome": "The top is a saddle that was converged on DFT's forces, with a negative curvature along its mode. DFT relaxations from its two sides gave the structures before and after it. Those could stop at 0.05 eV/Å, so either may be a shelf and no true minimum.", "top_above_the_reactants_eV": {"rev-vdW-DF2": 1.75, "r²SCAN+rVV10": 1.92, "optB88-vdW": 1.77, "RPBE": 1.3, "range": "0.62 eV, 37% of their mean size (0.17 eV without RPBE)"}, "reaction_energy_eV": {"rev-vdW-DF2": 1.25, "r²SCAN+rVV10": 1.46, "optB88-vdW": 1.29, "RPBE": 0.57, "range": "0.89 eV, 78% of their mean size (0.21 eV without RPBE)", "signs": "agree"}, "rates": {"about": "By transition-state theory, at kT/h over the highest in free energy of the top and the two sides, with no tunnelling, diffusion or count of equivalent paths. Where two fragments meet, a constant is per site, and is to be multiplied by both coverages. The adsorbate's atoms vibrate harmonically on a rigid slab, with imaginary modes and those under 50 cm⁻¹ raised to that, which understates the entropy of what is loosely bound.", "°C": [200, 300, 400], "forward": {"rev-vdW-DF2_zero_point_change_to_the_top_eV": -0.02, "rev-vdW-DF2_prefactor_over_the_top_at_300_°C_per_s": "4.4e+14", "log10_rate_constant_per_s": {"rev-vdW-DF2": [-3.8, -0.5, 1.8], "r²SCAN+rVV10": [-5.6, -2.0, 0.5], "optB88-vdW": [-4.0, -0.7, 1.7], "RPBE": [0.9, 3.4, 5.1], "range": [6.5, 5.4, 4.6], "range_without_RPBE": [1.8, 1.5, 1.3]}}, "backward": {"rev-vdW-DF2_zero_point_change_to_the_top_eV": -0.01, "rev-vdW-DF2_prefactor_over_the_top_at_300_°C_per_s": "1.6e+12", "log10_rate_constant_per_s": {"rev-vdW-DF2": [7.0, 7.9, 8.6], "r²SCAN+rVV10": [7.4, 8.3, 8.9], "optB88-vdW": [7.2, 8.1, 8.7], "RPBE": [4.5, 5.8, 6.8], "range": [2.9, 2.5, 2.1], "range_without_RPBE": [0.4, 0.4, 0.3]}}}, "in_rev-vdW-DF2": {"apart": {"Al(CH3CH(CH2)CH3)(acac)*": "Al to 2 Al and 1 Cu; O to 1 Al (×2); C to 1 Al", "Al(CH3CH(CH2)CH3)*": "Al to 3 Al and 2 Cu", "acac*": "O to 1 Al (×2)"}, "along_the_path": {"before": {"eV_against_the_top_on_the_structures_mesh": -1.6, "parting_Al1–O20_Å": 1.87, "bonded": "Al to 1 Al and 1 Cu; C to 1 Al; O to 1 Al (×2)"}, "top": {"eV_against_the_top_on_the_structures_mesh": 0.0, "parting_Al1–O20_Å": 3.06, "bonded": "Al to 2 Al and 1 Cu; O to 1 Al (×2)"}, "after": {"eV_against_the_top_on_the_structures_mesh": -0.18, "parting_Al1–O20_Å": 4.41, "bonded": "Al to 2 Al and 2 Cu; O to 1 Al (×2)"}}, "at_the_top": {"bonds_to_the_slab_Å": {"Al1–Cu(s)": [2.34], "Al1–Al(s)": [2.52, 3.12], "O20–Al(s)": [1.81], "O28–Al(s)": [1.82]}, "own_bonds_Å": {"Al1–C2": 1.99, "C2–C5": 1.54, "C5–C7": 1.53, "C5–C11": 1.53, "C15–C19": 1.5, "C19–O20": 1.29, "C19–C21": 1.4, "C21–C23": 1.4, "C23–C24": 1.5, "C23–O28": 1.29}, "bader_charge_e": "not given, as its basins were doubtful", "work_function_eV": {"clean": 4.1, "with_it": 3.43}, "d_band_centre_of_the_bonded_atoms_when_clean_eV": -3.42, "largest_move_of_a_slab_atom_Å": 0.45, "wavenumbers_cm-1": "36i 43 48 49 58 61 76 90 102 111 124 130 139 172 186 193 222 230 246 275 323 338 360 365 447 480 482 514 587 610 621 627 787 788 899 929 938 940 944 991 992 995 1005 1006 1017 1146 1160 1177 1181 1259 1285 1314 1336 1339 1345 1359 1360 1385 1400 1406 1410 1427 1430 1434 1444 1451 1474 1517 2869 2897 2903 2906 2911 2922 2944 2967 2974 2976 2982 2992 2995 3046 3048 3108", "structure_Å": "Al1 0.00 0.00 1.98; C2 0.36 0.09 3.93; H3 -0.37 -0.57 4.43; H4 0.11 1.12 4.23; C5 1.79 -0.27 4.38; H6 1.86 -0.09 5.47; C7 2.84 0.63 3.70; H8 2.86 0.45 2.61; H9 3.85 0.43 4.09; H10 2.62 1.70 3.86; C11 2.11 -1.74 4.14; H12 2.04 -1.99 3.06; H13 1.39 -2.39 4.67; H14 3.12 -2.00 4.47; C15 -0.24 -4.88 3.32; H16 -0.69 -5.42 4.16; H17 -0.09 -5.57 2.47; H18 0.77 -4.53 3.60; C19 -1.07 -3.72 2.87; O20 -0.61 -2.99 1.90; C21 -2.29 -3.42 3.49; H22 -2.55 -3.98 4.39; C23 -3.19 -2.43 3.07; C24 -4.39 -2.08 3.91; H25 -4.38 -0.99 4.11; H26 -4.42 -2.63 4.85; H27 -5.30 -2.28 3.32; O28 -3.08 -1.77 1.96; Al(s) 1.46 1.77 -0.13; Cu(s) 0.87 -0.61 -0.11; Al(s) -1.56 0.94 0.24; Al(s) 0.07 -2.94 0.22; Al(s) -3.42 -1.98 0.18"}}, "notes": ["Whatever has over nine atoms other than H is in a wider cell than the rest. Each energy is taken against its own cell's clean slab."], "run_times": ["a search for a fragment's poses with the learned potential PET-MAD (166 atoms): 2,151 s on 16 vCPUs (AMD EPYC).", "a search for a step's saddles with the learned potential PET-MAD (166 atoms): 2,686 s on 16 vCPUs (AMD EPYC).", "rev-vdW-DF2 search for a saddle and its ends in our DFT code, with the learned potential PET-MAD choosing the steps, 2 runs (166 atoms): 3,273 to 3,662 s each on 16 vCPUs (AMD EPYC, Intel Xeon).", "rev-vdW-DF2 relaxation of a slab in our DFT code (138 atoms): 83 s on 16 vCPUs (AMD EPYC).", "rev-vdW-DF2 single point on a slab in our DFT code, with a search for lower electronic states, 3 runs (138 to 166 atoms): 58 to 2,196 s each on 16 vCPUs (AMD EPYC, Intel Xeon).", "r²SCAN+rVV10 single point on a slab in our DFT code, with a search for lower electronic states, 2 runs (138 to 166 atoms): 311 to 1,016 s each on 16 vCPUs (AMD EPYC, Intel Xeon).", "optB88-vdW single point on a slab in our DFT code, with a search for lower electronic states, 2 runs (138 to 166 atoms): 156 to 238 s each on 16 vCPUs (Intel Xeon).", "RPBE single point on a slab in our DFT code, with a search for lower electronic states, 2 runs (138 to 166 atoms): 88 to 166 s each on 16 vCPUs (AMD EPYC, Intel Xeon).", "searches for saddles and their ends with a learned potential, and not DFT (166 atoms): 45 s on one shared H100.", "rev-vdW-DF2 force constants of an adsorbate by finite differences in our DFT code, 5 runs (166 atoms): 992 to 2,549 s each on 16 vCPUs (AMD EPYC, Intel Xeon)."]}